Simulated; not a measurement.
{"formula": "BaSr2RuO5", "space_group": "Immm", "property": "Bader charges", "method": {"name": "r²SCAN, with Bader's analysis of the density", "program": "our DFT code", "known_error": "In our tests on over 100 crystals, our DFT code's and VASP's mean charges of an element differed by 0.01 e in the median, and by about 0.3 e at most, in perchlorates, where our DFT code's match a calculation with all the electrons."}, "notes": ["Sites are numbered by element in the order of the structure's list, and are given only where an element's atoms differ by 0.05 e or more.", "A Bader charge is not an oxidation state: in a salt it's usually smaller, and in an alloy it also counts how the atoms share the space.", "Our own script averages the atoms' charges, and gives any maximum of the density on a bond between two like atoms of a non-metal or metalloid to those atoms.", "Electrons between the atoms, as in an electride, count as an atom's unless the density has a maximum there.", "The remaining notes are on the crystal's structure and ground state.", "Without a U, r²SCAN can turn an insulating oxide or halide with moments into a metal.", "r²SCAN can give a metal moments that are too large, or that the real one lacks, and can choose the wrong order."], "caution": "The crystal's structure or ground state is in some doubt; see the notes after the results.", "structure": {"cell": {"a": 3.916, "b": 5.961, "c": 11.73}, "sites": [["Ba", "2a", 0, 0, 0], ["Sr", "4j", 0.5, 0, 0.2885], ["Ru", "2c", 0.5, 0.5, 0], ["O", "2d", 0.5, 0, 0.5], ["O", "8l", 0, 0.2353, 0.3739]], "relaxed_in": "r²SCAN", "starting_structure": "a calculated one from the Alexandria database"}, "values": {"mean_charges_e": {"Ba": 1.56, "Sr": 1.55, "Ru": 1.78, "O": -1.29}, "charges_of_unlike_sites_e": {"O1": -1.17, "O2": -1.32}, "mean_basin_volumes_Å3": {"Ba": 24.0, "Sr": 16.6, "Ru": 10.4, "O": 13.9}}, "ground_state": {"method": "r²SCAN", "program": "our DFT code", "energy_above_hull_meV_per_atom": 0, "magnetic_order": "antiferromagnetic"}, "notes_on_the_results": {"notes": ["The remaining notes are on the crystal's structure and ground state.", "The ground state leaves out spin–orbit coupling, which is strong on Ru, and can change or remove the moments, and with them the order and any gap."]}, "run_times": {"this_property": ["Our DFT code, r²SCAN single point with Bader charges (18 atoms, 400 k-points, spin-polarised): 69 s on 16 vCPUs (AMD EPYC)."]}}